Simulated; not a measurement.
{"formula": "NiIr4", "space_group": "I4/m", "property": "optical response and colour of a metal", "method": {"name": "r²SCAN", "program": "dft", "known_error": "In our tests on 21 metals, its reflectance near 633 nm missed the measured one by 4 percentage points in the median, but by 19 to 28 in copper, TiN and AuAl₂, and in an earlier test by 38 in VN."}, "notes": ["The spectrum is that of independent particles, without local fields or spin–orbit coupling. The free electrons' damping isn't calculated, but taken as 0.1 eV. The transitions between bands are smeared by 0.1 eV, and their lifetimes, which would smooth peaks and dips, are left out.", "A reflectance is a flat surface's at normal incidence, and the colour is that of its mirror reflection in daylight. They and ε are means over polarisations. The film is free-standing and has that mean ε, and the sunlight is AM1.5G. The sphere is far smaller than the wavelength, and a value for a range is a mean over photon energy.", "These are the figures of the magnetic order that is given, and can change much with that order. The plasma energy and colour can be far off if the moments are false.", "The lowest plasmon is taken as the first energy at which ε₁ rises through zero with an ε₂ under 2, or under 5 if that zero is sharp.", "The remaining notes are on the crystal's structure and ground state.", "r²SCAN can give a metal moments that are too large, or that the real one lacks, and can choose the wrong order."], "values": {"unscreened_plasma_energy_of_free_electrons_eV": 5.64, "polarisation_of_plasmon_and_onset": "none, as they are those of the mean ε", "lowest_plasmon_eV": null, "interband_onset_eV": null, "reflectance_percent": {"450 nm": 74, "550 nm": 75, "633 nm": 76, "650 nm": 76}, "permittivity_at_633_nm": {"ε1": -27, "ε2": 45}, "interband_ε2": {"0.5 eV": 156, "0.75 eV": 120, "1 eV": 95, "1.25 eV": 71, "1.5 eV": 66, "2 eV": 43, "3 eV": 19, "5 eV": 6.4}, "plasmonic_quality_−ε1/ε2_at_633_nm": 0.59, "colour_CIELAB": {"L*": 90, "a*": 0, "b*": 1, "C*": 1}, "sunlight_absorbed_by_an_opaque_piece_percent": 23, "daylight_through_a_10_nm_film_percent": 8, "width_of_hyperbolic_range_eV": 0.0, "absorption_of_a_small_sphere_in_water_um2_per_um3": {"400 to 700 nm": 6.8, "700 to 1350 nm": 1.9}, "mean_interband_ε2_from_800_to_2500_nm": 97}, "structure": {"cell": {"a": 5.993, "c": 3.783}, "sites": [["Ni", "2a", 0, 0, 0], ["Ir", "8h", 0.2016, 0.3983, 0]], "relaxed_in": "r²SCAN", "starting_structure": "a calculated one from the Alexandria database"}, "ground_state": {"method": "r²SCAN", "program": "dft", "energy_above_hull_meV_per_atom": 17, "magnetic_order": "ferromagnetic"}, "notes_on_the_results": {"notes": ["The free electrons' plasma energy is 5.64 eV (5.6 across c and 5.7 along c). The mean ε₁ first rises through zero at 8.13 eV, but with an ε₂ of 3.2 that is too damped to count as a plasmon. With such a loss a zero counts only if its width is under a fifth of its energy, and this one's width is 3.41 eV. The mean ε has no plasmon up to 24 eV.", "The mean ε₂ of the transitions between bands is already over 1 at 0.3 eV, the lowest energy that is looked at, so no onset is given.", "The absorption of a small sphere of it in water has no strong, clear peak between 0.5 and 5 eV, but rises to 60 μm² per μm³ by 5 eV. The sphere's plasmon needs ε₁ near −3.5 and a small ε₂."]}, "run_times": {"this_property": ["r²SCAN single point with independent-particle optics (5 atoms, 1,440 k-points, 47 empty bands, spin-polarised): 28 min on 4 vCPUs (AMD EPYC)."]}}